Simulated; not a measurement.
{"material": "amorphous SiO₂/largely crystalline HfO₂ with an oxide layer of 50% Ce and 50% Cs, at 3.6×10¹⁴ cations/cm²", "family": "thinner and thicker dipole layers between amorphous silica and largely crystalline hafnia", "design": {"dopant": "Ce", "codopant": "Cs", "share": 50, "cations": 4}, "added_cations_1e14_per_cm2": {"Ce": 1.81, "Cs": 1.81}, "method": "Learned potentials made this structure. NEP89 quenched the two films, and PET-MAD relaxed them, and then, with every mass set to 25 u, melted the middle of the stack at 5000 K, held it at 3200 K for 4.5 ps, cooled it to 1400 K in 9 ps and then to 100 K, and relaxed it. r²SCAN in our DFT code at 500 eV (PAW, Γ point, dipole correction) then relaxed it for up to 12 steps, towards 0.12 eV/Å. Atoms tagged 0 stayed where the potentials put them, and those tagged 2 moved as one body. The undoped stacks' and crystalline oxides' values were calculated beforehand in our DFT code, with the same PAW files. A threshold shift is the vacuum step of a blank, which is the same stack with a layer of HfO₂, less this stack's. The blank's layer has as many cations as this one. What HSE06 adds to the blank is taken from a blank with eight. No cell was tested for whether bonds still join the silica to the hafnia.", "check_against_measurements": {"summary": "At these doses this method failed its check, on La, Al and Y. With 4 cations their shifts from the blank were 0.165 V off (root mean square), where predicting no shift gives 0.166, and with 12 they were 0.37 V off, against 0.29. From the stack with no layer, which wasn't the check's zero, they were 0.05 and 0.20 V off. At both doses the three came out in the measured order, and differences between them were 0.04 and 0.31 V off, against 0.26 and 0.47 for predicting none. The measured values were interpolated or scaled from other doses. The other elements, and the gap, thickness and energy, are unchecked.", "properties": {}}, "limits": "There is no silicon channel, gate metal or fixed charge, and the layer was put at the interface by hand. The potentials have no explicit long-range electrostatics. PET-MAD's energies favour large dipoles more than r²SCAN's do, so it probably exaggerates differences between layers. The slab's free faces can set its gap. The melt's height is fixed by an assumed volume for each oxide, which the added thickness mostly repeats.", "zero_of_the_shifts": "The blank only adds HfO₂ to HfO₂, which should shift nothing, yet its vacuum step lies 0.21 ± 0.05 V from that of the stack with no layer, for an unknown cause. So the zero of these shifts is unsure by about that much, and those from the blank were mostly more negative than the measured ones.", "cells": 119, "threshold_shift_V": {"mean": -0.886, "standard_error": 0.075}, "added_thickness_angstrom": {"mean": 1.763, "standard_error": 0.027}, "slab_gap_r2SCAN_plus_HSE06_opening_eV": {"mean": 2.945, "standard_error": 0.078}, "energy_per_cation_from_crystalline_oxide_eV": {"mean": -0.905, "standard_error": 0.066}, "single_cells_shifts_V": [-0.0, -1.11, -0.45, 0.36, -1.39, -1.65, -1.04, -1.01, -0.49, -2.46, -0.96, -0.25, -0.98, -1.62, -0.43, -1.08, -2.86, -0.4, -0.32, -1.05, -2.89, -0.62, -0.4, 0.15, -1.28, -1.24, -2.17, -1.22, -0.84, -0.44, -0.26, -1.12, -1.07, 0.3, -0.84, -1.15, -2.1, -3.24, 0.1, -1.68, -0.99, -0.12, -0.84, -1.13, -1.58, -0.17, -0.27, -1.94, 0.3, -1.44, -0.57, -1.25, -1.44, -0.26, -0.42, -1.31, -0.81, -0.88, -2.87, 0.02, -0.35, -1.97, -1.67, -1.59, -1.43, 0.87, -0.14, -0.01, -0.33, -1.19, -1.9, -0.67, -1.29, -0.69, 0.8, -0.66, -0.72, -0.79, -0.27, 0.08, -1.94, -1.75, -0.75, -1.12, 0.36, -0.41, -0.08, 1.59, -1.43, -0.95, -0.5, -1.08, -1.78, -0.48, -0.79, 0.24, -0.71, -0.34, -0.89, -1.38, -0.32, 0.16, -1.33, -0.74, -0.97, -1.82, -0.33, -0.21, -0.21, -1.75, -0.23, -1.16, -1.85, -0.7, -2.99, -1.56, -1.02, -0.29, -0.83], "report": "Means over 119 cells, each ± its standard error. Learned potentials melted, quenched and relaxed them, and r²SCAN relaxed their middles further.\nLeft out: 6 because the gap was under 0.2 eV; 2 because an atom of the melt reached an outer face; 1 because the run crashed or passed its time limit.\nThreshold shift from the blank: −0.89 ± 0.08 V. Single cells scatter by 0.82 V, with quartiles of −1.36, −0.84 and −0.33 V.\nThat is a dipole of −0.65 ± 0.05 D for each added cation, counted positive where the hafnia's side is positive.\nFrom the stack with no layer, the shift would be −0.66 ± 0.08 V. At this dose that zero came nearer the measurements, on the three elements that were compared.\nFormal ionic charges on the same atoms, with no electronic screening, would give −2.12 ± 0.34 V from the blank.\nIn 4 of the cells, HSE06 at fixed atoms moves the shift by −0.01 ± 0.01 V. That isn't included.\nNo measured shift was compared for Ce.\nNo measured shift was compared for Cs.\nCe: effective coordination number 4.5, with Ce–O bonds of 2.19 Å. Of its oxygens, 38% also bind Si and 65% Hf. Its depths have a standard deviation of 1.7 Å.\nCs: effective coordination number 7.2, with Cs–O bonds of 3.19 Å. Of its oxygens, 63% also bind Si and 50% Hf. Its depths have a standard deviation of 1.5 Å.\nAgainst the stack with no layer, Si–O–Si bridges change by +0.1 ± 0.2 a cell, and oxygens on just one Si by −0.0 ± 0.3. Against the blank, whose HfO₂ itself opens about two bridges, they change by +1.6 ± 0.2 and −3.2 ± 0.4.\nThickness added to the stack with no layer: +1.76 ± 0.03 Å. The melt was held 1.72 Å taller, by an assumed 47.5 Å³ for each added cation with its oxygen, so this thickness mostly repeats an input.\nGap of the whole slab: 2.94 ± 0.08 eV, against 5.12 in the blank. It is r²SCAN's mean of 1.40 eV, plus the 1.55 eV that HSE06 adds in 4 of the cells.\nIn r²SCAN the highest filled state lies 93% on O, with 41% in the two unmelted outer layers. In r²SCAN the lowest empty state lies 96% on Ce, with 0% in the two unmelted outer layers. A state's shares are as our DFT code divides it among the atoms, and another division would give other shares.\nEnergy to take in a cation from CeO₂ (space group 225, relaxed in r²SCAN in VASP) and Cs₂O (space group 166, relaxed in r²SCAN in VASP): −0.90 ± 0.07 eV. It includes what the fast quench leaves in the glass.\nThe blank's layer has as many cations as this one. What HSE06 adds to the blank is taken from a blank with eight. No cell was tested for whether bonds still join the silica to the hafnia.\nr²SCAN's root mean square force on the melted atoms was 0.26 eV/Å before it relaxed them. The largest force left in a cell has a median of 0.11 eV/Å, and is at most 2.07.", "run_times": ["melt and quench of 2 cells with the learned potential PET-MAD, 64 runs (153 atoms): 3,071 to 5,132 s each on 4 vCPUs (AMD EPYC, Intel Xeon).", "r²SCAN relaxation in our DFT code, 125 runs (153 atoms): 310 to 4,930 s each on 16 vCPUs (AMD EPYC, Intel Xeon).", "HSE06 single point in our DFT code, 4 runs (153 atoms): 398 to 984 s each on 16 vCPUs (AMD EPYC, Intel Xeon).", "r²SCAN relaxation in our DFT code, with no result as it passed its time limit: 21,604 s on 16 vCPUs (AMD EPYC)."]}